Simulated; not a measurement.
{"material": "amorphous SiO₂/largely crystalline HfO₂ with an oxide layer of Sr, at 3.6×10¹⁴ cations/cm²", "family": "thinner and thicker dipole layers between amorphous silica and largely crystalline hafnia", "design": {"dopant": "Sr", "codopant": null, "share": 50, "cations": 4}, "added_cations_1e14_per_cm2": {"Sr": 3.63}, "method": "Learned potentials made this structure. NEP89 quenched the two films, and PET-MAD relaxed them, and then, with every mass set to 25 u, melted the middle of the stack at 5000 K, held it at 3200 K for 4.5 ps, cooled it to 1400 K in 9 ps and then to 100 K, and relaxed it. r²SCAN at 500 eV (PAW, Γ point, dipole correction) then relaxed it for up to 12 steps, towards 0.12 eV/Å. Atoms tagged 0 stayed where the potentials put them, and those tagged 2 moved as one body. The undoped stacks' and crystalline oxides' values were calculated beforehand in the DFT code, with the same PAW files. A threshold shift is the vacuum step of a blank, which is the same stack with a layer of HfO₂, less this stack's. The blank's layer has as many cations as this one. What HSE06 adds to the blank is taken from a blank with eight. No cell was tested for whether bonds still join the silica to the hafnia.", "check_against_measurements": "At this dose the method failed its check. With La, Al and Y, mean shifts from the blank were 0.165 V off, where predicting no shift gives 0.166, though the three came out in the measured order. From the stack with no layer, which wasn't the check's zero, they were 0.05 V off. The measured values were interpolated or scaled from other doses, and the other elements and quantities are unchecked at this one. Measured with Sr alone, in other stacks: the most negative of five caps of unknown dose (Kirsch et al., Applied Physics Letters, 2008), whose shifts were 0.25 to 0.6 V in size (Sivasubramani et al., VLSI Symposium 2007).", "limits": "There is no silicon channel, gate metal or fixed charge, and the layer was put at the interface by hand. The potentials have no explicit long-range electrostatics. PET-MAD's energies favour large dipoles more than r²SCAN's do, so it probably exaggerates differences between layers. The slab's free faces can set its gap. The melt's height is fixed by an assumed volume for each oxide, which the added thickness mostly repeats.", "note": "This is one small glass. Its step scatters from glass to glass by 0.6 to 1.2 V, depending on the layer, so only the mean of many is a prediction. A state's shares are as the DFT code divides it among the atoms, and another division would give other shares.", "zero_of_the_shifts": "The blank only adds HfO₂ to HfO₂, which should shift nothing, yet its vacuum step lies 0.21 ± 0.05 V from that of the stack with no layer, for an unknown cause. So the zero of these shifts is unsure by about that much, and those from the blank were mostly more negative than the measured ones.", "threshold_shift_of_all_cells_V": {"mean": -0.639, "standard_error": 0.076, "cells": 128, "mean_from_the_stack_with_no_layer": -0.425}, "r2SCAN": {"vacuum_step_hafnia_less_silica_eV": -0.636, "slab_gap_eV": 4.135, "highest_filled_state_shares": {"Si": 0.01, "O": 0.95, "Hf": 0.04, "Sr": 0.01}, "lowest_empty_state_shares": {"Si": 0.01, "O": 0.4, "Hf": 0.6, "Sr": 0.0}, "threshold_shift_V": -1.771, "largest_force_left_eV_per_angstrom": 0.043, "dopants": {"Sr": {"effective_coordination_number": 4.92, "oxygen_bond_angstrom": 2.497, "share_of_its_oxygens_on_Si": 0.53, "share_of_its_oxygens_on_Hf": 0.58}}, "Si_O_Si_bridges": 40, "oxygens_on_one_Si": 16, "O_O_bonds": 0}, "structure_from_the_learned_potentials": {"cell_angstrom": [10.5, 10.5, 28.0], "elements": "Si O O O O O Si O O O O O Si Si O Si O O O Si O O O Si O Si Si Si O O Si Si O Si Si Si O O O Si Si O Si O O Si O O O O O Si O Si O O O O Si O Si O Si O O O O O O O O O O O O O O O Hf Hf O O O O O Hf Hf Hf Hf O O O O O O O Hf O Hf Hf O Hf O Hf Hf O O O O O Hf O O O O O O Hf O O O Hf O O Hf Hf O Hf O O Hf O Hf Hf O Hf O O O O O O Hf Hf Sr O Sr O O Sr Sr O", "tags": "11011111001111111000010010000111011000100000100000101010101000101110011111122212122121211121221121222221222111211212211212111112221221221112221111111111", "positions_angstrom": [[9.804, 1.674, 11.697], [1.818, 6.669, 17.162], [5.498, 1.942, 7.867], [6.06, 5.773, 14.078], [9.869, 0.041, 11.741], [3.453, 7.402, 10.537], [2.393, 6.63, 9.503], [4.318, 2.794, 15.872], [8.62, 5.064, 6.767], [3.021, 6.167, 8.073], [5.449, 1.789, 11.968], [8.262, 2.136, 11.759], [5.99, 5.452, 12.51], [6.865, 2.47, 12.552], [4.413, 5.389, 12.077], [8.737, 9.392, 12.194], [6.629, 6.656, 11.561], [2.45, 4.68, 5.864], [6.457, 4.384, 8.096], [3.416, 8.642, 6.328], [3.221, 0.674, 7.507], [8.107, 6.098, 9.356], [1.993, 8.897, 7.124], [6.089, 3.212, 7.044], [7.221, 4.113, 15.942], [8.752, 9.887, 7.389], [2.376, 6.126, 6.558], [6.188, 8.374, 7.879], [5.011, 3.895, 6.041], [3.771, 1.68, 9.984], [3.093, 6.213, 11.727], [3.841, 1.63, 11.634], [9.232, 0.253, 6.089], [7.551, 7.266, 10.353], [2.227, 5.406, 18.122], [0.744, 7.982, 7.65], [3.233, 3.182, 7.859], [9.786, 8.64, 7.561], [1.093, 7.551, 9.182], [7.53, 5.58, 7.883], [8.826, 3.444, 6.668], [0.48, 1.343, 7.707], [0.002, 1.269, 6.147], [3.533, 9.895, 5.298], [2.117, 5.458, 10.616], [3.462, 3.5, 6.26], [7.404, 2.807, 6.197], [4.726, 8.61, 7.261], [8.807, 0.345, 8.708], [3.287, 2.171, 5.353], [2.068, 3.938, 17.434], [3.953, 1.818, 8.408], [0.298, 2.329, 12.806], [2.821, 0.724, 5.9], [1.667, 4.393, 14.09], [9.991, 2.781, 5.74], [3.412, 0.169, 12.127], [9.069, 2.975, 8.21], [5.221, 2.929, 19.093], [6.768, 6.92, 7.461], [9.789, 1.638, 8.767], [0.836, 6.633, 6.72], [1.691, 2.876, 13.552], [7.237, 9.408, 7.215], [2.904, 2.704, 12.422], [10.379, 1.996, 10.209], [1.912, 1.85, 14.835], [3.229, 7.18, 5.647], [1.272, 0.677, 5.386], [8.702, 8.199, 10.993], [6.692, 4.059, 12.189], [6.446, 8.285, 9.517], [4.798, 8.702, 13.909], [5.496, 4.097, 18.079], [6.228, 0.434, 16.742], [10.09, 5.338, 22.653], [2.033, 5.344, 22.692], [7.601, 3.596, 20.884], [2.648, 2.065, 16.715], [0.884, 0.089, 22.273], [7.274, 9.9, 12.43], [10.127, 3.588, 20.696], [2.034, 8.838, 22.693], [2.027, 8.487, 15.264], [4.834, 5.35, 22.634], [2.654, 8.84, 17.086], [3.465, 8.843, 21.158], [0.082, 3.313, 18.594], [5.538, 7.477, 15.158], [3.925, 5.908, 15.538], [4.836, 1.85, 22.636], [1.002, 8.95, 18.297], [10.126, 7.09, 20.696], [4.875, 7.095, 20.676], [6.307, 1.768, 19.14], [3.675, 8.79, 19.026], [8.718, 5.346, 21.18], [9.114, 8.802, 19.115], [8.717, 1.846, 21.18], [0.885, 7.091, 22.275], [7.603, 7.098, 20.885], [6.126, 0.098, 22.268], [4.834, 8.847, 22.632], [1.861, 6.299, 14.861], [0.886, 3.59, 22.275], [2.346, 0.09, 20.875], [4.874, 3.593, 20.68], [9.6, 8.884, 13.48], [10.496, 6.78, 14.845], [9.18, 1.798, 18.988], [6.127, 3.597, 22.268], [6.956, 2.042, 14.07], [6.326, 8.923, 18.852], [7.274, 5.348, 22.697], [3.818, 2.064, 18.911], [2.349, 3.593, 20.878], [10.09, 8.846, 22.652], [9.302, 8.346, 15.398], [6.283, 6.302, 17.141], [2.036, 1.839, 22.692], [7.413, 8.108, 15.214], [6.127, 7.098, 22.265], [8.75, 5.44, 19.1], [9.571, 3.841, 17.06], [10.077, 10.49, 18.447], [8.16, 5.345, 17.219], [4.551, 8.199, 16.809], [3.466, 1.843, 21.161], [7.277, 1.849, 22.702], [7.599, 0.099, 20.886], [5.219, 7.39, 18.584], [7.274, 8.849, 22.698], [3.465, 5.345, 21.16], [5.317, 0.081, 18.382], [2.346, 7.093, 20.873], [8.717, 8.849, 21.179], [9.529, 10.088, 16.554], [0.884, 5.348, 19.061], [3.571, 5.678, 18.96], [4.874, 0.096, 20.679], [10.094, 1.84, 22.649], [10.125, 0.086, 20.693], [10.385, 7.234, 18.662], [5.298, 4.489, 16.085], [5.217, 9.124, 11.62], [1.001, 1.566, 17.955], [8.107, 1.844, 16.181], [2.371, 6.941, 12.947], [9.273, 6.997, 17.033], [1.574, 9.404, 13.094], [5.123, 0.557, 14.651], [3.421, 0.21, 16.95]]}, "structure_after_r2SCAN": {"cell_angstrom": [10.5, 10.5, 28.0], "elements": "Si O O O O O Si O O O O O Si Si O Si O O O Si O O O Si O Si Si Si O O Si Si O Si Si Si O O O Si Si O Si O O Si O O O O O Si O Si O O O O Si O Si O Si O O O O O O O O O O O O O O O Hf Hf O O O O O Hf Hf Hf Hf O O O O O O O Hf O Hf Hf O Hf O Hf Hf O O O O O Hf O O O O O O Hf O O O Hf O O Hf Hf O Hf O O Hf O Hf Hf O Hf O O O O O O Hf Hf Sr O Sr O O Sr Sr O", "tags": "11011111001111111000010010000111011000100000100000101010101000101110011111122212122121211121221121222221222111211212211212111112221221221112221111111111", "positions_angstrom": [[9.726, 1.471, 11.657], [1.65, 6.265, 17.05], [5.498, 1.942, 7.867], [5.932, 5.482, 13.949], [9.784, -0.155, 11.618], [3.372, 7.266, 10.579], [2.334, 6.564, 9.488], [4.179, 2.435, 15.815], [8.62, 5.064, 6.767], [3.021, 6.167, 8.073], [5.356, 1.522, 11.914], [8.18, 1.912, 11.706], [5.897, 5.199, 12.378], [6.77, 2.224, 12.479], [4.334, 5.127, 11.901], [8.67, 9.229, 12.163], [6.538, 6.446, 11.477], [2.45, 4.68, 5.864], [6.457, 4.384, 8.096], [3.416, 8.642, 6.328], [3.221, 0.674, 7.507], [8.124, 6.034, 9.34], [1.993, 8.897, 7.124], [6.089, 3.212, 7.044], [7.055, 3.747, 15.829], [8.752, 9.887, 7.389], [2.376, 6.126, 6.558], [6.188, 8.374, 7.879], [5.011, 3.895, 6.041], [3.708, 1.623, 9.961], [3.009, 5.976, 11.662], [3.745, 1.426, 11.592], [9.232, 0.253, 6.089], [7.496, 7.14, 10.349], [2.047, 5.0, 18.014], [0.744, 7.982, 7.65], [3.233, 3.182, 7.859], [9.786, 8.64, 7.561], [1.073, 7.536, 9.181], [7.53, 5.58, 7.883], [8.826, 3.444, 6.668], [0.48, 1.343, 7.707], [0.002, 1.269, 6.147], [3.533, 9.895, 5.298], [2.026, 5.318, 10.498], [3.462, 3.5, 6.26], [7.404, 2.807, 6.197], [4.726, 8.61, 7.261], [8.807, 0.345, 8.708], [3.287, 2.171, 5.353], [1.888, 3.534, 17.33], [3.953, 1.818, 8.408], [0.192, 2.052, 12.817], [2.821, 0.724, 5.9], [1.521, 4.036, 14.127], [9.991, 2.781, 5.74], [3.287, -0.05, 12.002], [9.069, 2.975, 8.21], [5.053, 2.547, 18.957], [6.768, 6.92, 7.461], [9.789, 1.638, 8.767], [0.836, 6.633, 6.72], [1.592, 2.545, 13.551], [7.237, 9.408, 7.215], [2.818, 2.474, 12.427], [10.352, 1.933, 10.228], [1.832, 1.446, 14.755], [3.229, 7.18, 5.647], [1.272, 0.677, 5.386], [8.661, 8.011, 11.016], [6.589, 3.8, 12.058], [6.432, 8.218, 9.518], [4.63, 8.415, 13.819], [5.357, 3.746, 17.984], [6.098, 0.027, 16.619], [9.92, 4.921, 22.516], [1.863, 4.927, 22.555], [7.431, 3.179, 20.747], [2.522, 1.673, 16.666], [0.715, -0.328, 22.136], [7.198, 9.719, 12.392], [9.957, 3.171, 20.558], [1.864, 8.421, 22.555], [1.864, 8.135, 15.199], [4.665, 4.933, 22.497], [2.512, 8.47, 17.01], [3.295, 8.426, 21.02], [-0.088, 2.921, 18.463], [5.386, 7.154, 15.038], [3.795, 5.57, 15.407], [4.666, 1.432, 22.498], [0.858, 8.558, 18.214], [9.957, 6.673, 20.559], [4.706, 6.678, 20.538], [6.13, 1.376, 18.996], [3.535, 8.371, 18.907], [8.548, 4.929, 21.043], [8.954, 8.392, 18.976], [8.548, 1.429, 21.043], [0.715, 6.674, 22.137], [7.433, 6.681, 20.747], [5.956, -0.319, 22.13], [4.665, 8.43, 22.494], [1.694, 5.961, 14.798], [0.717, 3.173, 22.138], [2.177, -0.327, 20.737], [4.705, 3.176, 20.542], [9.536, 8.754, 13.451], [10.338, 6.456, 14.655], [9.01, 1.401, 18.839], [5.958, 3.18, 22.13], [6.826, 1.791, 13.994], [6.184, 8.518, 18.73], [7.105, 4.931, 22.56], [3.644, 1.696, 18.76], [2.18, 3.176, 20.74], [9.92, 8.429, 22.515], [9.157, 7.998, 15.282], [6.15, 5.942, 16.994], [1.867, 1.422, 22.555], [7.276, 7.762, 15.059], [5.958, 6.681, 22.127], [8.568, 5.029, 18.951], [9.436, 3.458, 16.914], [9.924, 10.093, 18.333], [8.026, 4.974, 17.07], [4.404, 7.818, 16.707], [3.296, 1.426, 21.023], [7.108, 1.432, 22.565], [7.429, -0.318, 20.748], [5.085, 6.988, 18.466], [7.105, 8.432, 22.561], [3.296, 4.928, 21.023], [5.173, -0.33, 18.249], [2.177, 6.676, 20.736], [8.547, 8.432, 21.041], [9.392, 9.713, 16.446], [0.71, 4.947, 18.954], [3.398, 5.265, 18.833], [4.704, -0.321, 20.542], [9.925, 1.423, 22.511], [9.956, -0.331, 20.556], [10.232, 6.852, 18.537], [5.148, 4.147, 15.982], [5.136, 8.949, 11.58], [0.849, 1.162, 17.845], [7.974, 1.481, 16.098], [2.262, 6.601, 12.91], [9.158, 6.616, 16.887], [1.526, 9.108, 13.057], [4.997, 0.285, 14.563], [3.305, -0.18, 16.869]]}, "run_times": ["melt and quench of 2 cells with the learned potential PET-MAD, 64 runs (152 atoms): 2,214 to 6,472 s each on 4 vCPUs (AMD EPYC, Intel Xeon).", "r²SCAN relaxation, 128 runs (152 atoms): 79 to 532 s each on 16 vCPUs (AMD EPYC, Intel Xeon).", "HSE06 single point, 4 runs (152 atoms): 392 to 471 s each on 16 vCPUs (AMD EPYC)."]}